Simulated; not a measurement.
{"formula": "Ga4AlSb5", "space_group": "R3m", "property": "point defect", "of": {"defect": "Sb on Ga's site", "site": ["Ga", "3a", 0, 0, 0]}, "method": {"name": "HSE06 supercell at one k-point, with the atoms held where r²SCAN+rVV10 left them after a search in PBEsol, and corrected for its size", "program": "VASP 6.6.1, with our DFT code for the band gap and the permittivities, and pydefect 0.10.1 for the correction", "known_error": "This sort of defect wasn't checked systematically, but donors' levels deeper than 0.1 eV were 0.3 eV from measured ones on average, and anion vacancies' 0.5 eV."}, "notes": ["Charges from +2 to 0 were calculated, in a supercell of 70 atoms whose images lie 11.4 Å apart. There, at one mean-value k-point, away from Γ, VASP relaxed 14 defect structures with PBEsol, and then, with r²SCAN+rVV10, the best at each charge that the defect held. A relaxation stops, often at its first step in the second functional, once it is predicted to gain under 4 meV more in the first or 8 meV in the second, and that gain is counted. One that runs out of steps may have up to 50 meV left. The size correction (after Kumagai and Oba) uses a static permittivity of 15.0 to 15.2 by axis. Of three sites it is on the one that is lowest at a charge of +2, by 0.00 and 0.02 eV in PBEsol. Its other charges were started only there, and on another site its levels may differ. Of the four sites that Ga has, only three were calculated.", "Only the nearest neighbours are listed, so longer bonds may be left out.", "The remaining notes are on the crystal's structure and ground state.", "Without spin–orbit coupling, a narrow gap in r²SCAN+rVV10 of a compound of Sb, Te, Hg or Tl can be too wide as well as too narrow.", "With spin–orbit coupling a gap in r²SCAN+rVV10 is usually too narrow, so it needn't be nearer the real one than the gap without."], "caution": "Some of these results are doubtful; see the notes after them.", "structure": {"cell": {"a": 4.325, "c": 52.961}, "sites": [["Ga", "3a", 0, 0, 0], ["Ga", "3a", 0, 0, 0.2004], ["Ga", "3a", 0, 0, 0.3998], ["Ga", "3a", 0, 0, 0.6002], ["Al", "3a", 0, 0, 0.8], ["Sb", "3a", 0, 0, 0.0499], ["Sb", "3a", 0, 0, 0.2503], ["Sb", "3a", 0, 0, 0.4498], ["Sb", "3a", 0, 0, 0.6501], ["Sb", "3a", 0, 0, 0.8504]], "relaxed_in": "r²SCAN+rVV10", "starting_structure": "a guess, made by putting other elements into another crystal's structure, and relaxing or resizing it with learned potentials"}, "values": {"host_band_gap_eV": 0.96, "stable_charges": [2, 1, 0], "further_charges_may_be_stable": true, "transition_levels": [{"charges": "+2/+1", "above_valence_band_eV": 0.4, "below_conduction_band_eV": 0.56}, {"charges": "+1/0", "above_valence_band_eV": 0.95, "below_conduction_band_eV": 0.02}]}, "ground_state": {"method": "r²SCAN+rVV10", "program": "our DFT code", "energy_above_hull_meV_per_atom": 1, "magnetic_order": "none"}, "notes_on_the_results": {"notes": ["VASP then ran HSE06 on three of the defect's structures and on the perfect cell, with the atoms held. Those are the states that were stable in r²SCAN or might become so, and the hybrid hasn't tested any other charge. The valence-band top is the perfect cell's highest level, moved by r²SCAN's step from its k-point to the true top, and the gap of 1.0 eV is HSE06's by our DFT code. These values leave out spin–orbit coupling, which narrows the ground state's gap by 0.21 eV.", "As the Fermi level rises through the gap, the defect's charge goes from +2 to +1, then 0. (+2/+1) lies 0.40 eV above the valence-band top and 0.56 eV below the conduction-band bottom. (+1/0) lies 0.95 eV above the valence-band top and 0.02 eV below the conduction-band bottom. No negative state was found to be stable in the gap.", "Counting from the valence-band top, the study from r²SCAN+rVV10's energies, in the same gap, has (+2/+1) at 0.22 eV; (+1/0) at 0.83 eV.", "At a charge of +2, it has 4 Sb at 2.83 to 2.85 Å, where Ga had 4 Sb at 2.65 Å. At a charge of +1, with one unpaired electron and 74% of the atoms' spin on five Sb, it has 4 Sb at 2.87 to 2.90 Å, where Ga had 4 Sb at 2.65 Å. At a charge of 0, it has 3 Sb at 2.80 Å and 3 Ga at 3.29 to 3.32 Å, where Ga had 4 Sb at 2.65 Å (of which 1 Sb is now 3.87 Å away), and lies 1.6 Å off the site.", "No run was made at a negative charge, since the search stops where PBEsol shows no level of the defect's own for more electrons, so such a state isn't ruled out. Not every starting structure settled in the search for a distortion that traps an electron at a charge of +2, so a lower state at a charge of +1 may have been missed."]}, "run_times": {"this_property": ["Our DFT code, r²SCAN single point, 2 runs (10 atoms): 9 s (49 k-points) and 15 s (169 k-points) on 4 vCPUs (AMD EPYC).", "Our DFT code, r²SCAN single point with band energies, 3 runs (10 atoms, 100 k-points): from 14 s (bands at 7 k-points) to 27 s (bands at 55 k-points) on 4 vCPUs (AMD EPYC), summing to 57 s.", "Our DFT code, HSE06 single point with band energies (10 atoms, 64 k-points, bands at 2 k-points): 2.0 min on 16 vCPUs (AMD EPYC).", "Our DFT code, r²SCAN DFPT Γ-point phonons, permittivity and Born charges with their ground state (10 atoms, 169 k-points, further k-points of its own for the field's response): 4.4 min on 16 vCPUs (AMD EPYC).", "pydefect, finite-size charge corrections, 13 runs: 2 to 3 s each on 4 vCPUs (AMD EPYC), summing to 32 s.", "Its runs, timed or not, include those on the perfect crystal, and the semilocal search for the defect's structures."]}}